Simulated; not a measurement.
{"material": "amorphous Sb₃₄Ge₁₁Se₅₅", "family": "infrared chalcogenide glasses", "design": {"base": "Se", "second": "Sb", "second_percent": 34, "third": "Ge", "third_percent": 11, "fourth": null, "fourth_percent": 0}, "nominal_atomic_percent": {"Ge": 11.0, "Sb": 34.0, "Se": 55.0}, "method": "One cell of this glass, which learned potentials quenched from the melt and DFT then relaxed. One cell's values scatter about the glass's. The melts were cooled under a load, which was chosen to bring six trial glasses near their measured densities. So fast a quench leaves more disorder than a real glass has, and the composition may really crystallise or unmix. VASP then calculated the cells in r²SCAN+rVV10 at one k-point, without spin. A cell counts as relaxed if no force is over 0.15 eV/Å. A learned potential proposes how the ions follow a strain or a field, and directions in which it slides are pinned. That can leave one cell's modulus a fifth too high. The moduli are Voigt's averages, an upper bound. Neighbours are counted within 0.4 Å of the sum of their covalent radii but not across four-membered rings, and their means are over the atoms. The mean bond length averages each kind of bond's median. The formation energy is from the elements' crystals and molecules, whose runs had their own cutoff and k-meshes, with no correction. The electrons' responses are plain r²SCAN's. The spectrum is of independent electrons on a finer mesh, with the empty bands raised by HSE06's shift. Tauc's line is fitted where α is 100,000 to 400,000 per cm. The index is at 1550 nm, from that spectrum alone. The index leaves out the defects' absorption, below the Tauc gap or under 0.25 eV in r²SCAN. A nearly gapless cell's index can be a fifth from the others'.", "check_against_measurements": {"summary": "Against measurements on chalcogenide films and glasses, this method's mean error, and its root-mean-square error in a change, were: density 3% low and 4% (32 cases, and 1 with no value); Young's modulus 14% low and 20% (32 cases); index 7% high and 11% (18 cases); dielectric constant κ 4% high and 24% (8 cases, and 2 with no value); Tauc gap 22% low and 29% (27 cases). Over amorphous materials of all sorts, they were 1% high and 2% for 50 bond lengths, and 1% high and 13% for 53 coordination numbers. Between like materials the Tauc gap did no better than predicting no change. There were too few cases to judge dielectric constant κ. No formation energy or thermal conductivity was compared.", "properties": {"density": {"bar": "met", "least_change_taken_as_resolved": "10%"}, "Young's modulus": {"bar": "missed, with an error in a change of 20%, against a bar of 13% and 44% for predicting no change", "least_change_taken_as_resolved": "22%"}, "refractive index": {"bar": "missed, with an error in a change of 11%, against a bar of 3.5% and 22% for predicting no change", "least_change_taken_as_resolved": "13%"}, "mean bond length": {"bar": "missed, with an error in a change of 2.7% among films, against a bar of 2% and 22% for predicting no change", "least_change_taken_as_resolved": "4%"}, "mean coordination number": {"bar": "missed, with an error in a change of 13% (15% among films), against a bar of 10% and 69% for predicting no change", "least_change_taken_as_resolved": "17%"}}, "failed": {"Tauc gap, between like materials": "an error in a change of 29%, against a bar of 9% and 24% for predicting no change"}}, "atoms_in_the_cell": {"Ge": 11, "Sb": 34, "Se": 55}, "density_g_per_cm3": 4.949, "youngs_modulus_gpa": 15.871, "mean_coordination": 2.66, "mean_bond_length_angstrom": 2.591, "formation_energy_ev_per_atom": -0.158, "bulk_modulus_gpa": 15.276, "shear_modulus_gpa": 5.981, "failures": [], "structure_from_the_learned_potential": {"cubic_cell_side_angstrom": 14.451, "positions_angstrom": {"Ge": [[4.102, 5.135, 0.496], [10.329, 3.32, 6.119], [12.046, 6.098, 5.079], [5.793, 0.032, 11.831], [1.444, 4.012, 8.466], [6.909, 7.961, 3.475], [12.582, 4.261, 10.599], [4.315, 2.373, 7.426], [0.103, 7.275, 8.103], [12.036, 4.329, 1.807], [0.496, 13.034, 0.687]], "Sb": [[6.757, 9.153, 0.316], [7.557, 6.32, 6.388], [13.945, 9.639, 13.751], [14.27, 4.456, 12.658], [12.334, 9.791, 10.192], [10.355, 9.8, 13.115], [2.918, 9.613, 9.224], [3.999, 7.646, 7.531], [12.828, 0.257, 11.967], [8.472, 3.14, 1.699], [10.405, 12.714, 6.389], [10.857, 9.036, 2.863], [4.995, 11.832, 7.309], [8.794, 13.558, 13.133], [12.211, 1.869, 4.9], [3.579, 13.118, 3.779], [13.265, 0.877, 7.444], [3.404, 8.284, 14.063], [10.724, 0.126, 8.633], [7.54, 9.781, 9.848], [7.583, 1.214, 5.179], [9.88, 6.776, 10.085], [0.155, 4.753, 2.692], [2.713, 9.901, 4.597], [2.957, 1.522, 3.827], [10.699, 2.603, 13.322], [0.673, 12.363, 9.419], [3.628, 11.658, 12.564], [4.602, 1.682, 1.396], [13.743, 11.679, 3.846], [0.111, 7.691, 2.717], [2.227, 1.693, 12.424], [12.874, 8.586, 4.895], [6.629, 2.868, 9.872]], "Se": [[1.891, 4.024, 11.026], [13.922, 9.704, 8.207], [6.26, 13.217, 13.796], [0.559, 0.384, 10.535], [4.731, 9.56, 11.091], [2.508, 3.36, 0.296], [4.932, 4.385, 8.54], [12.545, 12.425, 9.961], [9.133, 2.067, 7.735], [12.853, 13.003, 13.928], [5.051, 9.602, 5.869], [9.49, 11.642, 11.466], [2.106, 12.187, 5.774], [5.935, 9.979, 2.638], [14.137, 1.989, 13.629], [10.326, 3.607, 10.803], [10.622, 5.725, 3.171], [8.151, 2.561, 13.602], [8.423, 3.661, 4.699], [1.174, 11.185, 11.723], [8.849, 10.743, 0.57], [6.705, 7.52, 8.71], [0.048, 13.998, 2.824], [5.657, 4.03, 1.907], [4.056, 13.355, 10.647], [13.02, 12.687, 6.202], [5.827, 13.02, 5.13], [4.644, 6.277, 12.945], [4.93, 2.659, 5.138], [2.108, 1.689, 7.752], [7.492, 11.564, 7.963], [1.692, 7.89, 5.959], [13.882, 4.54, 5.173], [10.73, 5.535, 7.004], [0.987, 7.559, 13.368], [3.401, 6.937, 1.874], [10.123, 9.143, 8.767], [11.473, 11.575, 2.636], [10.134, 0.083, 4.55], [7.964, 0.086, 10.816], [5.842, 0.841, 8.432], [12.482, 6.718, 10.467], [1.887, 7.275, 9.798], [5.528, 6.437, 4.668], [13.4, 3.521, 8.466], [11.028, 2.097, 1.782], [8.912, 7.737, 12.356], [8.568, 8.395, 5.153], [7.721, 7.021, 1.429], [11.385, 5.031, 14.042], [2.522, 13.935, 14.375], [12.555, 7.988, 0.975], [5.121, 2.329, 12.048], [1.011, 10.709, 1.145], [7.266, 0.884, 2.478]]}}, "structure_relaxed_by_dft": {"cubic_cell_side_angstrom": 14.604, "positions_angstrom": {"Ge": [[4.067, 5.119, 0.637], [10.525, 3.506, 5.976], [12.225, 6.307, 4.86], [5.948, 14.381, 12.065], [1.787, 4.119, 8.486], [6.874, 8.014, 3.666], [12.995, 4.59, 10.486], [4.607, 2.255, 7.481], [14.147, 7.685, 8.326], [12.188, 4.592, 1.62], [0.481, 13.287, 0.94]], "Sb": [[6.794, 9.793, 0.683], [7.528, 6.261, 6.553], [14.206, 10.137, 13.7], [0.19, 4.577, 12.473], [12.216, 9.97, 11.443], [10.085, 9.261, 13.349], [4.016, 9.839, 9.2], [3.199, 7.219, 8.193], [12.607, 14.416, 12.122], [8.692, 3.301, 1.486], [10.774, 13.167, 6.5], [11.11, 9.447, 2.925], [5.293, 12.132, 7.082], [8.726, 12.98, 13.925], [12.474, 2.093, 4.819], [3.672, 13.27, 3.667], [13.559, 1.197, 7.391], [3.223, 8.303, 14.422], [11.016, 0.539, 8.657], [7.613, 9.887, 9.369], [7.832, 1.292, 4.933], [9.918, 6.87, 9.817], [0.118, 4.973, 2.376], [2.824, 9.812, 4.806], [3.086, 1.509, 3.905], [11.042, 2.758, 13.287], [1.54, 11.459, 9.13], [3.536, 11.613, 12.853], [4.544, 1.751, 1.312], [14.125, 11.994, 3.997], [0.082, 7.944, 2.34], [1.723, 1.169, 11.996], [13.206, 8.739, 4.793], [6.957, 2.306, 10.08]], "Se": [[2.158, 3.747, 10.967], [14.048, 10.174, 8.514], [6.152, 13.431, 14.235], [14.559, 0.013, 10.414], [4.385, 9.37, 11.755], [2.644, 3.274, 0.247], [5.39, 4.158, 8.622], [11.356, 12.409, 11.013], [9.373, 2.304, 7.683], [13.018, 12.974, 14.327], [4.976, 9.652, 6.197], [8.309, 10.919, 12.4], [2.304, 12.303, 5.72], [5.698, 9.989, 3.057], [14.334, 2.177, 13.449], [10.861, 3.592, 10.732], [10.764, 5.965, 2.986], [8.462, 2.808, 13.525], [8.589, 3.788, 4.582], [1.166, 11.442, 11.772], [8.598, 11.484, 1.503], [6.7, 7.494, 8.751], [0.03, 14.39, 3.019], [5.786, 4.016, 1.856], [4.163, 13.228, 10.925], [13.352, 13.188, 6.509], [6.012, 13.259, 4.796], [4.494, 6.355, 13.275], [5.123, 2.597, 5.136], [2.329, 1.722, 7.752], [7.794, 11.505, 7.345], [1.602, 7.96, 6.205], [14.116, 4.801, 4.899], [10.999, 5.707, 6.816], [0.782, 7.689, 13.724], [3.277, 6.823, 2.076], [10.123, 9.295, 8.876], [11.744, 11.942, 2.912], [10.52, 0.253, 4.513], [8.017, 14.279, 11.013], [6.037, 0.566, 8.361], [12.517, 6.999, 10.492], [1.314, 7.175, 9.983], [5.539, 6.43, 4.825], [13.859, 3.955, 8.342], [11.294, 2.36, 1.698], [8.92, 7.279, 12.156], [8.633, 8.259, 5.245], [7.736, 7.476, 1.504], [11.751, 5.219, 13.964], [2.289, 14.255, 14.446], [12.577, 8.511, 0.862], [5.18, 2.025, 12.0], [1.067, 11.125, 1.744], [7.639, 1.017, 2.287]]}}, "run_times": ["melt and quench on a learned NEP in LAMMPS, and an anneal on PET-MAD-S 1.6, 6 runs (100 atoms): 1,097 to 1,552 s each on 4 vCPUs (AMD EPYC).", "r²SCAN+rVV10 relaxation in VASP, 6 runs (100 atoms): 1,057 to 2,358 s each on 16 vCPUs (AMD EPYC).", "r²SCAN response to a field in VASP, 4 runs (100 atoms): 2,224 to 4,749 s each on 16 vCPUs (AMD EPYC).", "r²SCAN+rVV10 force constants in VASP, 4 runs (100 atoms): 661 to 896 s each on 16 vCPUs (AMD EPYC, Intel Xeon).", "r²SCAN+rVV10 elastic constants in VASP, 6 runs (100 atoms): 673 to 1,803 s each on 16 vCPUs (AMD EPYC, Intel Xeon).", "HSE06 levels in VASP, 4 runs (100 atoms): 174 to 258 s each on 16 vCPUs (AMD EPYC, Intel Xeon).", "r²SCAN optical spectrum in VASP, 4 runs (100 atoms): 590 to 813 s each on 16 vCPUs (AMD EPYC)."]}